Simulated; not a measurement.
{"formula": "NH4AlBP2O8(OH)", "space_group": "P2_1/c", "property": "band gap", "method": {"name": "HSE06, without phonons or spin–orbit coupling, but for the values that name the coupling", "program": "dft"}, "values": {"band_gap_eV": 7.3, "gap_type": "direct", "valence_top_at": "Γ", "conduction_bottom_at": "Γ", "least_direct_gap_eV": 7.3, "band_gap_with_spin_orbit_eV": 7.3}, "structure": {"cell": {"a": 9.318, "b": 8.312, "c": 9.464, "beta": 104.37}, "sites": [["N", "4e", 0.177, 0.0976, 0.0666], ["H", "4e", 0.1034, 0.1847, 0.0179], ["H", "4e", 0.1437, 0.0514, 0.1553], ["H", "4e", 0.1829, 0.0064, -0.0048], ["H", "4e", 0.2792, 0.148, 0.1061], ["H", "4e", 0.3863, 0.0711, 0.4967], ["Al", "4e", 0.2052, 0.6536, 0.9336], ["B", "4e", 0.3329, 0.0572, 0.6963], ["P", "4e", 0.0729, 0.5621, 0.204], ["P", "4e", 0.4139, 0.7391, 0.7261], ["O", "4e", 0.0779, 0.5138, 0.8053], ["O", "4e", 0.0805, 0.6553, 0.067], ["O", "4e", 0.1106, 0.6651, 0.3419], ["O", "4e", 0.1887, 0.079, 0.7273], ["O", "4e", 0.3048, 0.0378, 0.5356], ["O", "4e", 0.344, 0.6313, 0.8195], ["O", "4e", 0.3446, 0.7192, 0.565], ["O", "4e", 0.4121, 0.5818, 0.2732], ["O", "4e", 0.4163, 0.2041, 0.7411]], "relaxed_in": "r²SCAN", "starting_structure": "a measured one from the Crystallography Open Database"}, "ground_state": {"method": "r²SCAN", "program": "dft", "energy_above_hull_meV_per_atom": 0, "band_gap_eV": 6.1, "magnetic_order": "none"}, "notes_on_the_results": {"notes": ["Spin–orbit coupling doesn't change the gap in r²SCAN on this structure, and so is taken not to change HSE06's."], "on_the_method": {"known_error": "In our tests on 19 crystals other than halides to which it gave over 6 eV, HSE06 missed the measured gap, mostly an edge of absorption, by 0.65 eV on average, and was usually too narrow."}}, "run_times": {"this_property": ["HSE06 single point with band energies (76 atoms, 8 k-points, bands at 4 k-points): 32 s on 32 vCPUs (AMD EPYC).", "r²SCAN+SOC single point with band energies (76 atoms, 18 k-points, with a search for the band edges over many further k-points): 56 s on 16 vCPUs (AMD EPYC).", "Together these used 32 vCPU-minutes.", "Of these, the runs added for a study of the band edges with spin–orbit coupling (methods run: r²SCAN+SOC) used 15 vCPU-minutes.", "A calculation may also rest on runs that weren't added for it."]}}